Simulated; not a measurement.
{"formula": "Ag2ZnSnTe4", "space_group": "I-42m", "property": "optical response and colour of a metal", "method": {"name": "r²SCAN+rVV10", "program": "dft", "known_error": "In our tests on 21 metals, its reflectance near 633 nm missed the measured one by 4 percentage points in the median, but by 19 to 28 in copper, TiN and AuAl₂, and in an earlier test by 38 in VN."}, "notes": ["The spectrum is that of independent particles, without local fields or spin–orbit coupling. The free electrons' damping isn't calculated, but taken as 0.1 eV. The transitions between bands are smeared by 0.1 eV, and their lifetimes, which would smooth peaks and dips, are left out.", "A reflectance is a flat surface's at normal incidence, and the colour is that of its mirror reflection in daylight. They and ε are means over polarisations. The film is free-standing and has that mean ε, and the sunlight is AM1.5G. The sphere is far smaller than the wavelength, and a value for a range is a mean over photon energy. The dip is the lowest clear local minimum from 390 to 750 nm, and its place is only rough.", "r²SCAN+rVV10 puts the filled d bands of Ag too high, so any transitions from them begin too low, in a true metal by some tenths of an eV.", "The remaining notes are on the crystal's structure and ground state.", "r²SCAN+rVV10 puts Cu's and Ag's filled d levels too high, so such a compound's gap is typically 0.6 to 1.1 eV too narrow, and can close."], "caution": "Some of these results are doubtful; see the notes after them.", "structure": {"cell": {"a": 6.231, "c": 13.017}, "sites": [["Ag", "4d", 0, 0.5, 0.25], ["Zn", "2a", 0, 0, 0], ["Sn", "2b", 0, 0, 0.5], ["Te", "8i", 0.2593, 0.2593, 0.3765]], "relaxed_in": "r²SCAN+rVV10", "starting_structure": "a guess, made by putting other elements into a structure that a learned potential had relaxed, and scaling its cell"}, "values": {"unscreened_plasma_energy_of_free_electrons_eV": null, "polarisation_of_plasmon_and_onset": "none, as they are those of the mean ε", "lowest_plasmon_eV": null, "interband_onset_eV": null, "reflectance_percent": {"450 nm": 33, "550 nm": 28, "633 nm": 28, "650 nm": 28}, "permittivity_at_633_nm": {"ε1": 8.9, "ε2": 3.9}, "dip_in_reflectance": {"wavelength_nm": 700, "reflectance_percent": 28}, "interband_ε2": {"0.5 eV": 3.2, "0.75 eV": 4.1, "1 eV": 6.4, "1.25 eV": 4.6, "1.5 eV": 5.1, "2 eV": 4.0, "3 eV": 7.1, "5 eV": 9.6}, "colour_CIELAB": {"L*": 60, "a*": 2, "b*": -6, "C*": 6}, "sunlight_absorbed_by_an_opaque_piece_percent": 70, "daylight_through_a_10_nm_film_percent": 59, "width_of_hyperbolic_range_eV": 0.0, "absorption_of_a_small_sphere_in_water_um2_per_um3": {"400 to 700 nm": 6.9, "700 to 1350 nm": 3.6}, "mean_interband_ε2_from_800_to_2500_nm": 4.7}, "ground_state": {"method": "r²SCAN+rVV10", "program": "dft", "energy_above_hull_meV_per_atom": 37, "magnetic_order": "none"}, "notes_on_the_results": {"notes": ["In this method it is a semimetal, whose few free carriers depend on how the Fermi level is smeared. Their plasma energy comes out about 0.1 eV, which is too rough to count as a value, and the plasmon gets none either.", "Up to 8 eV, the mean ε₂ of the transitions between bands has local peaks of 6.4 at 1.0 eV and 12 at 4.2 eV. It is already over 1 at 0.3 eV, the lowest energy that is looked at, so no onset is given.", "The absorption of a small sphere of it in water has no strong, clear peak between 0.5 and 5 eV, but rises to 45 μm² per μm³ by 5 eV. The sphere's plasmon needs ε₁ near −3.5 and a small ε₂.", "From 4.65 eV to 4.84 eV, ε₁ is negative for one polarisation and positive for another, and that is the widest of several such stretches. But to count as hyperbolic it has to be larger in size than ε₂ in both, and no such range is 0.05 eV wide. Within that stretch it comes nearest at 4.76 eV, where ε is 2.7 + 11i across c and −0.56 + 10i along c."]}, "run_times": {"this_property": ["r²SCAN+rVV10 single point with independent-particle optics (8 atoms, 245 k-points, 68 empty bands): 46 min on 4 vCPUs (AMD EPYC)."]}}